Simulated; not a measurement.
{"formula": "Cs2ZrIBr5", "space_group": "I4mm", "property": "Bader charges", "method": {"name": "r²SCAN+rVV10, with Bader's analysis of the density", "program": "our DFT code", "known_error": "In our tests on over 100 crystals, our DFT code's and VASP's mean charges of an element differed by 0.01 e in the median, and by about 0.3 e at most, in perchlorates, where our DFT code's match a calculation with all the electrons."}, "notes": ["A Bader charge is not an oxidation state: in a salt it's usually smaller, and in an alloy it also counts how the atoms share the space.", "Our own script averages the atoms' charges, and gives any maximum of the density on a bond between two like atoms of a non-metal or metalloid to those atoms.", "The values leave out spin–orbit coupling.", "The remaining notes are on the crystal's structure and ground state.", "The gap of a halide in r²SCAN+rVV10 is typically 25 to 35% too narrow, by our tests.", "With spin–orbit coupling a gap in r²SCAN+rVV10 is usually too narrow, so it needn't be nearer the real one than the gap without."], "structure": {"cell": {"a": 7.752, "c": 10.943}, "sites": [["Cs", "4b", 0, 0.5, 0], ["Zr", "2a", 0, 0, 0.2469], ["I", "2a", 0, 0, 0.51], ["Br", "2a", 0, 0, 0.0067], ["Br", "8c", 0.2399, 0.2399, 0.2515]], "relaxed_in": "r²SCAN+rVV10", "starting_structure": "a calculated one from the Alexandria database"}, "values": {"mean_charges_e": {"Cs": 0.86, "Zr": 2.24, "I": -0.61, "Br": -0.67}, "mean_basin_volumes_Å3": {"Cs": 38.1, "Zr": 12.8, "I": 45.7, "Br": 38.7}}, "ground_state": {"method": "r²SCAN+rVV10", "program": "our DFT code", "energy_above_hull_meV_per_atom": 7, "magnetic_order": "none"}, "run_times": {"this_property": ["Our DFT code, r²SCAN+rVV10 single point with Bader charges (9 atoms, 5×5×5 k-mesh): 32 s on 4 vCPUs (Intel Xeon)."]}}